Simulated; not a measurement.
{"formula": "Eu", "space_group": "Im-3m", "property": "relaxed structure and ground state", "method": {"name": "LDA", "program": "dft", "in_general": "The crystal is relaxed with density functional theory in a plane-wave PAW code, using LDA, the local density approximation, with spin. DFT starts from a learned potential's guess (PET-MAD or PET-OMat) where that lies near the starting structure, and from the starting structure too where the guess goes far. A few collinear magnetic orders are tried wherever a moment survives, and the relaxation keeps the starting symmetry unless such an order lowers it. All this is at 0 K, for perfectly ordered crystals, without zero-point energy, spin–orbit coupling, a Hubbard U or long-range dispersion forces."}, "notes": ["Eu's 4f electrons are in the valence. Functionals often place such levels poorly, and we haven't tested LDA on them."], "caution": "Some of these results are doubtful; see the notes after them.", "values": {"volume_Å3_per_atom": 34.66, "density_g_per_cm3": 7.28, "formation_energy_eV_per_atom": 0.0, "band_gap_eV": 0.0, "magnetic_order": "antiferromagnetic", "net_spin_moment_μB_per_formula_unit": 0.0, "largest_atomic_spin_moment_μB": 6.96}, "structure": {"cell": {"a": 4.108}, "sites": [["Eu", "2a", 0, 0, 0]], "relaxed_in": "LDA", "starting_structure": "a measured one from the Crystallography Open Database", "before_relaxation": {"space_group": "Im-3m", "cell": {"a": 4.551}, "sites": [["Eu", "2a", 0, 0, 0]]}}, "measured": ["Measured at 5 K: a = 4.551 Å (Wyckoff, Crystal Structures, volume 1, 1963; COD 9008534). The relaxed volume is 26.4% smaller."], "notes_on_the_results": {"notes": ["Relaxed Eu: space group Im-3m, 1 atom in the primitive cell, 34.66 Å³ per atom, 7.28 g/cm³", "Neighbours: Eu has 14 Eu (8 at 3.56 and 6 at 4.11 Å).", "DFT ends in this structure both from the starting structure and from a learned potential's guess.", "Formation energy: 0.000 eV per atom, from bcc Eu (space group Im-3m, antiferromagnetic in LDA).", "Magnetism: antiferromagnetic, with no net moment. Spins are opposed in 1/4 of the Eu–Eu pairs at 3.56 Å and in 1/3 at 4.11 Å. The spins form (110) layers 2.9 Å apart, two up and two down. The moments within atomic spheres, whose radii are about 0.4 of each atom's shortest bond and so grow with it, are Eu ±6.96 μB.", "This is the lowest state found from nine collinear starts. On the structure relaxed from parallel spins, rougher runs with fewer k-points give the states these energies in meV per Eu, by the share of Eu–Eu pairs that are opposed: this order (1/4 at 3.56 Å and half at 5.81 Å), −6.1; parallel, 0; half at 3.56 Å and half at 5.81 Å, +12.9; half at 3.56 Å and 2/3 at 5.81 Å, +16.4; all at 3.56 Å and none at 5.81 Å, +51. With each relaxed and with the full k-points, this state lies 8.0 meV per Eu below parallel spins. The list leaves out further states, from +28 up.", "By our own fit to the orders' energies, the couplings compete. So a non-collinear order, which this search leaves out, may be lower.", "This order strains the crystal by up to 1.1% and shifts atoms by up to 0.01 Å, which is averaged out in the structure above.", "Band gap (LDA): none, so it is a metal. The density of states at the Fermi level, averaged over about 0.1 eV, is 1.21 per eV per atom."], "on_the_method": {"caveats": ["By our own fit to the orders' energies, the couplings compete. So a non-collinear order, which this search leaves out, may be lower."]}}, "run_times": {"this_calculation": ["The learned potential PET-OMat, first guess at the structure, which DFT may not use (1 atom): 11 s on 4 vCPUs (AMD EPYC).", "LDA single point, 13 runs (spin-polarised): from 2 s (1 atom, 6×6×6 k-mesh) to 25 s (4 atoms, 432 k-points, light settings) on 4 vCPUs, summing to 1.7 min.", "LDA relaxation, 7 runs (spin-polarised): from 5 s (1 atom, 10×10×10 k-mesh, 2 steps) to 66 s (2 atoms, 1,372 k-points, 5 steps) on 4 vCPUs, summing to 3.4 min.", "LDA relaxation, 2 runs (spin-polarised): 55 s (2 atoms, 4,000 k-points, 4 steps) and 77 s (4 atoms, 2,000 k-points, 6 steps) on 16 vCPUs (AMD EPYC).", "LDA single point with band energies (4 atoms, 2,000 k-points, bands at 306 k-points, spin-polarised): 28 s on 16 vCPUs (AMD EPYC).", "Together these used 64 vCPU-minutes."]}}